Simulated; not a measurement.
{"formula": "LaFeZn11", "space_group": "C2/m", "property": "orbital make-up of the electronic states", "method": {"name": "r²SCAN, with Löwdin's projections of the states", "program": "our DFT code", "known_error": "In our tests on 61 crystals, our DFT code and VASP agreed within 0.05 eV on a centre and 1 point on a share nine times in ten, but another choice of orbitals often changes a share by 10 to 60% of itself, and typically moves a centre by 0.1 eV, or by 0.3 for an early metal's d and 0.7 for a metal's p."}, "notes": ["Our DFT code projects the states on free atoms' orbitals, made orthogonal by Löwdin's method, and our own script averages over energy, so counts and shares are approximate.", "A shell's centre is the mean energy of the middle 80% of its filled states, over all its element's atoms, and its marks are the means around their 10% and 90% points. Its count includes its share of the bonds, so a formally empty shell has one too.", "In our tests against measurement (in arXiv:1505.05245 and arXiv:2007.11150), r²SCAN put the d states of Zn and Cd 1.6 to 3.2 eV too high.", "Energies are from the Fermi level, and states are counted down to −12 eV, or −17 for La 5d and Zn 3d. A shell may have gaps between its marks, so its centre is a mean and needn't be a level. Weight in a distant band can pull a mark far out, and the centre too.", "Densities of states are of both spins, and are converged to about 5%, except beside narrow peaks and in dips. Those at the Fermi level are averaged over about 0.1 eV, so beside a steep edge they take in its tail.", "The d shell of La is wide enough to take in part of the neighbours' states, so its weight in the filled states and at the Fermi level can be too high.", "The f shell of La is empty in the free atom, so its count is mixed in from other states, and its weight in the filled states and at the Fermi level depends much on the projection.", "The remaining notes are on the crystal's structure and ground state.", "r²SCAN puts the magnetic metals Cr, Fe and Co too low in energy beside many of their compounds, so one that has been made can seem unstable, most of all where that element is among its competing phases.", "r²SCAN can give a metal moments that are too large, or that the real one lacks, and can choose the wrong order."], "caution": "Some of these results are doubtful; see the notes after them.", "values": {"filled_shells": {"La 5d": {"electrons_per_atom": 3.4, "centre_eV": -2.18, "lower_mark_eV": -6.7, "upper_mark_eV": -0.4}, "La 4f": {"electrons_per_atom": 0.2, "centre_eV": -1.81, "lower_mark_eV": -6.2, "upper_mark_eV": -0.2}, "Fe 3d": {"electrons_per_atom": 6.9, "centre_eV": -2.71, "lower_mark_eV": -4.3, "upper_mark_eV": -0.6}, "Zn 3d": {"electrons_per_atom": 10.0, "centre_eV": -7.64, "lower_mark_eV": -8.3, "upper_mark_eV": -7.1}}, "states_at_the_fermi_level_per_eV_per_atom": 0.29, "mean_states_per_eV_per_atom_in_ranges_from_the_fermi_level": {"−1.5 to 0 eV": 0.42, "−0.3 to 0 eV": 0.33, "0 to 0.3 eV": 0.29, "0 to 1.5 eV": 0.35}, "shares_at_the_fermi_level_percent": {"Fe 3d": 25, "La 5d": 18, "Zn 3d": 2, "La 4f": 2, "the rest": 53}, "states_at_the_fermi_level_per_eV_per_atom_of_its_element": {"La 5d": 0.67, "La 4f": 0.07, "Fe 3d": 0.93, "Zn 3d": 0.007}}, "structure": {"cell": {"a": 5.032, "b": 12.685, "c": 6.808, "beta": 111.11}, "sites": [["La", "2a", 0, 0, 0], ["Fe", "2d", 0, 0.5, 0.5], ["Zn", "2c", 0, 0, 0.5], ["Zn", "4e", 0.25, 0.25, 0], ["Zn", "8j", 0.1093, 0.3868, 0.2305], ["Zn", "8j", 0.1909, 0.1763, 0.3589]], "relaxed_in": "r²SCAN", "starting_structure": "a calculated one from the Alexandria database"}, "ground_state": {"method": "r²SCAN", "program": "our DFT code", "energy_above_hull_meV_per_atom": 74, "magnetic_order": "antiferromagnetic"}, "notes_on_the_results": {"notes": ["Within 1.5 eV of the Fermi level the density of states, per eV and atom and averaged over about 0.1 eV, is highest (0.56) at −0.90 eV. Within 1.5 eV of the Fermi level it is lowest (0.26) at +0.05 eV.", "The rest of the states lies in shells that aren't named, such as most elements' outer s, or in no orbital, as between the atoms. At the Fermi level it is so large that the named shells are a poor description. Most metals' empty p shells aren't projected on, so their neighbours' counts and shares take in part of that weight."]}, "run_times": {"this_property": ["Our DFT code, r²SCAN single point with density of states (26 atoms, 144 k-points, 924-point k-mesh for the density of states, spin-polarised): 3.5 min on 16 vCPUs (AMD EPYC)."]}}